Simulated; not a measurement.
{"formula": "CoS2", "space_group": "Pa-3", "property": "the elastic constants, and the bulk, shear and Young's moduli", "method": {"name": "small strains, starting from the crystal as relaxed in rVV10", "program": "VASP 6.6.1", "run_in": "rVV10", "as_run": ["VASP strained the relaxed crystal, in rVV10."], "in_general": "The cell is strained slightly along each independent direction, its atoms are relaxed, and the elastic constants are read from the stresses, in the ground state's own method and magnetic order. The moduli are Hill's means for a dense polycrystal at 0 K. They say how a perfect crystal gives at first, and nothing of when it yields or breaks. Our DFT code, VASP or ABINIT gives the forces and stresses, and our own scripts fit the constants to them. Outside our DFT code they also relax the atoms, and they correct VASP's stress for its cutoff.", "caveats": ["The ground state's runs didn't search the filling of the open d or f shell, so a state of lower energy, perhaps with a gap, may have been missed."]}, "notes": ["VASP strained the relaxed crystal, in rVV10."], "values": {"bulk_modulus_in_GPa": 115, "shear_modulus_in_GPa": 63, "Young's_modulus_in_GPa": 161}, "structure": {"cell": {"a": 5.583}, "sites": [["Co", "4a", 0, 0, 0], ["S", "8c", 0.3885, 0.3885, 0.3885]], "relaxed_in": "rVV10", "starting_structure": "a measured one from the Crystallography Open Database"}, "notes_on_the_results": {"notes": ["Elastic constants in GPa (atoms relaxed under strains of about 2%): C₁₁ = 193, C₁₂ = 76.4, C₄₄ = 67.1.", "A polycrystal, by Hill's mean: bulk modulus 115 GPa, shear modulus 63.4 GPa, Young's modulus 161 GPa, Poisson's ratio 0.27."]}, "run_times": {"this_calculation": ["The learned potential PET-OMat, finite-difference Hessian to precondition DFT's relaxation, 3 runs (12 atoms): 8 to 10 s each on 4 vCPUs (AMD EPYC), summing to 27 s.", "VASP, rVV10 relaxation in a fixed cell for the elastic constants, 3 runs (12 atoms, 11×11×11 k-mesh, spin-polarised): from 6.8 min (2 steps) to 70 min (3 steps) on 16 vCPUs, summing to 2.3 h.", "Together these used 37 vCPU-hours."]}}